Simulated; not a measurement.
{"formula": "Mn2WGe", "space_group": "I4/mmm", "property": "optical response and colour of a metal", "method": {"name": "r²SCAN", "program": "dft", "known_error": "In our tests on 21 metals, its reflectance near 633 nm missed the measured one by 4 percentage points in the median, but by 19 to 28 in copper, TiN and AuAl₂, and in an earlier test by 38 in VN."}, "notes": ["The spectrum is that of independent particles, without local fields or spin–orbit coupling. The free electrons' damping isn't calculated, but taken as 0.1 eV. The transitions between bands are smeared by 0.1 eV, and their lifetimes, which would smooth peaks and dips, are left out.", "A reflectance is a flat surface's at normal incidence, and the colour is that of its mirror reflection in daylight. They and ε are means over polarisations. The film is free-standing and has that mean ε, and the sunlight is AM1.5G. The sphere is far smaller than the wavelength, and a value for a range is a mean over photon energy.", "These are the figures of the magnetic order that is given, and can change much with that order. The plasma energy and colour can be far off if the moments are false.", "The lowest plasmon is taken as the first energy at which ε₁ rises through zero with an ε₂ under 2, or under 5 if that zero is sharp. The strongest peak of energy loss can lie far higher. Over 8 eV ε₁ often grazes zero, so the plasmon can be many eV wide, and another zero could have counted. Its energy hasn't been tested against measurement.", "The remaining notes are on the crystal's structure and ground state.", "r²SCAN can give a metal moments that are too large, or that the real one lacks, and can choose the wrong order.", "r²SCAN's large moments on Mn made several metals' volumes over 5% too large in our tests."], "caution": "The crystal's structure or ground state is in some doubt; see the notes after the results.", "values": {"unscreened_plasma_energy_of_free_electrons_eV": 3.32, "least_unscreened_plasma_energy_over_polarisations_eV": 3.23, "polarisation_of_plasmon_and_onset": "none, as they are those of the mean ε", "lowest_plasmon_eV": 20.56, "interband_onset_eV": null, "reflectance_percent": {"450 nm": 52, "550 nm": 59, "633 nm": 57, "650 nm": 57}, "permittivity_at_633_nm": {"ε1": 2.8, "ε2": 28}, "interband_ε2": {"0.5 eV": 58, "0.75 eV": 47, "1 eV": 47, "1.25 eV": 41, "1.5 eV": 31, "2 eV": 28, "3 eV": 17, "5 eV": 12}, "colour_CIELAB": {"L*": 81, "a*": -1, "b*": 5, "C*": 5}, "sunlight_absorbed_by_an_opaque_piece_percent": 40, "daylight_through_a_10_nm_film_percent": 18, "width_of_hyperbolic_range_eV": 0.0, "absorption_of_a_small_sphere_in_water_um2_per_um3": {"400 to 700 nm": 13, "700 to 1350 nm": 4.0}, "mean_interband_ε2_from_800_to_2500_nm": 44}, "structure": {"cell": {"a": 3.736, "c": 8.122}, "sites": [["Mn", "4d", 0, 0.5, 0.25], ["W", "2a", 0, 0, 0], ["Ge", "2b", 0, 0, 0.5]], "relaxed_in": "r²SCAN", "starting_structure": "a calculated one from the Alexandria database"}, "ground_state": {"method": "r²SCAN", "program": "dft", "energy_above_hull_meV_per_atom": 238, "magnetic_order": "antiferromagnetic"}, "notes_on_the_results": {"notes": ["The free electrons' plasma energy is 3.32 eV (3.2 across c and 3.5 along c). The mean ε₁ first rises through zero at 0.60 eV, but with an ε₂ of 53 that is too damped to count as a plasmon. The lowest zero that is sharp, or has little loss, is the plasmon at 20.56 eV.", "Up to 8 eV, the mean ε₂ of the transitions between bands has a local peak of 12 at 5.0 eV. It is already over 1 at 0.3 eV, the lowest energy that is looked at, so no onset is given. A clear window, in which it stays under 1 just above the plasmon, is looked for only where the plasmon lies under 5 eV.", "At 633 nm, depending on the polarisation, it reflects 58% across c and 56% along c, a contrast of 2 points.", "Between 0.5 and 5 eV, a small sphere of it in water absorbs with its most prominent peak at 4.24 eV, where its cross-section for each volume is 42 μm² per μm³ and ε is −1.8 + 8.6i for the polarisation that absorbs most. The sphere's plasmon needs ε₁ near −3.5 and a small ε₂.", "From 0.87 eV to 1.65 eV, ε₁ is negative for one polarisation and positive for another, and that is the widest of several such stretches. But to count as hyperbolic it has to be larger in size than ε₂ in both, and no such range is 0.05 eV wide. Within that stretch it comes nearest at 1.08 eV, where ε is 16 + 43i across c and −18 + 49i along c.", "The remaining notes are on the crystal's structure and ground state.", "The crystal's relaxation began in space group Fm-3m with 4 atoms in the primitive cell, and didn't keep that symmetry.", "Against the structure on which the magnetic orders were first compared, the lowest one's relaxation strains the crystal by up to 24.3%."]}, "run_times": {"this_property": ["r²SCAN single point with independent-particle optics (8 atoms, 768 k-points, 192-point k-mesh for the optics, 126 bands, k·p interpolation between the k-points, spin-polarised): 2.1 min on 4 vCPUs (Intel Xeon)."]}}